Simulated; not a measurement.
{"formula": "ZnCoGe2O6", "space_group": "P2_1/c", "property": "refractive index and optical absorption", "method": {"name": "r²SCAN+U by independent particles, moved to HSE06's gap, without excitons, local fields, phonons or spin–orbit coupling", "program": "dft", "known_error": "We have no test on magnets, and in our tests on 54 other crystals with direct gaps over 1.2 eV, it missed the refractive index measured below the gap by 3% on average."}, "notes": ["In a magnet one shift for all transitions is crude, and those within an ion's own shell, which colour many such crystals, are missing.", "The onsets share the error of HSE06's gap. In our tests on 44 magnetic insulators of 3d metals, HSE06 missed the measured gap, mostly an edge of absorption, by 0.7 eV on average, and was usually too wide.", "The remaining notes are on the crystal's structure and ground state.", "In our tests on oxides, the gap in r²SCAN with a U missed measured ones by 0.5 eV on average, and was about as often too wide as too narrow.", "r²SCAN+U can choose the wrong magnetic order, or give one to a crystal that really has none."], "structure": {"cell": {"a": 9.644, "b": 9.111, "c": 5.408, "beta": 102.67}, "sites": [["Zn", "4e", 0.2441, 0.0005, 0.4567], ["Co", "4e", 0.2468, 0.1549, 0.9632], ["Ge", "4e", 0.059, 0.6634, 0.3231], ["Ge", "4e", 0.4535, 0.6584, 0.7525], ["O", "4e", 0.1123, 0.6826, 0.6599], ["O", "4e", 0.1274, 0.1643, 0.246], ["O", "4e", 0.141, 0.5108, 0.2314], ["O", "4e", 0.3618, 0.1656, 0.6828], ["O", "4e", 0.3745, 0.0126, 0.2136], ["O", "4e", 0.3802, 0.7169, 0.0101]], "relaxed_in": "r²SCAN+U (U = 2.3 eV on Co)", "starting_structure": "a calculated one from the Materials Project"}, "values": {"refractive_index_at_long_wavelengths": 1.86, "electronic_permittivity": 3.48, "refractive_index_at_589_nm": 1.9, "refractive_index_at_589_nm_by_polarisation": {"at 37° from c": 1.88, "along b": 1.9, "at 24° from a": 1.91}, "birefringence_at_long_wavelengths": 0.03, "birefringence_at_589_nm": 0.03, "abbe_number": 34, "onset_of_direct_absorption_at_1_per_μm_eV": 4.04, "onset_above_band_gap_eV": 0.97, "onset_of_direct_absorption_at_10_per_μm_eV": 5.08, "direct_absorption_at_589_nm_per_μm": 0, "efficiency_of_an_ideal_solar_cell_0.5_μm_thick_by_direct_absorption_percent": 0.5}, "ground_state": {"method": "r²SCAN+U", "program": "dft", "energy_above_hull_meV_per_atom": 42, "magnetic_order": "antiferromagnetic"}, "notes_on_the_results": {"notes": ["Every transition is moved up by 0.81 eV, which makes the least direct gap 3.11 eV, as in HSE06. The band gap in HSE06 is 3.07 eV, and without phonons nothing is absorbed between the two.", "The transition across r²SCAN+U's least direct gap, at Γ, is weak: its Kane energy 2|p|²/m is 0.01 eV, as a mean over polarisations. The first transition at that point whose mean Kane energy is 1 eV or more lies 1.29 eV higher.", "Direct absorption that is under 1 per μm, but can still matter in a thick piece, begins at the least direct gap of 3.11 eV.", "Some polarisation reaches 1 per μm at 3.93 eV, and at 4.16 eV all of them do, a spread of 0.22 eV. The first polarisation lies nearly perpendicular to the ab plane and the last at 25° from a, 70° apart.", "Sunlight (AM1.5G) offers 1.5 mA/cm² above the band gap of 3.07 eV, of which a film 500 nm thick on a mirror, with no reflection at its front, absorbs 0.2. With only the radiative loss of a perfect absorber with that gap, a film's efficiency would be 0.5%."]}, "run_times": {"this_property": ["HSE06 single point with band energies (40 atoms, 20 k-points, bands at 6 k-points, spin-polarised): 3.5 min on 32 vCPUs (Intel Xeon).", "r²SCAN+U single point with independent-particle optics (40 atoms, 84 k-points, 312 bands, k·p interpolation between the k-points, spin-polarised): 6.8 min on 16 vCPUs (Intel Xeon).", "r²SCAN+U single point with independent-particle optics (40 atoms, 84 k-points, 1 k-point for the optics, 74 empty bands, spin-polarised): 7.8 min on 16 vCPUs (Intel Xeon).", "Together these used 5.8 vCPU-hours."]}}